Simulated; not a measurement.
{"subject": "A step of wet etching: the Si–O bond of Si(OH)₃–OSiH₃, attacked in water by water, with 4 further water molecules", "context": "The cluster is a free molecule that stands for one site of SiO₂, with no lattice to hold it. The etchant is met in rinses and every aqueous bath. Clusters and etchants are crossed systematically, so this needn't be a workable etch, and one step's rate isn't a film's etch rate.", "cluster_smiles": "O[Si:1](O)(O)[O:2][SiH3]", "etchant_smiles": "[OH2:3]", "numbered_atoms": "1 is the centre, 2 leaves it, and 3 or an atom like it attacks. Protons on N, O, S and halogens are free to move, so the names are of the starting forms.", "total_charge": 0, "method": {"search": "A learned potential (OrbMol-v2), with a correction for the solvent that we fitted to DFT, searched at random for the complexes, intermediates and saddles, with protons passing directly or by way of the other molecules. It kept only paths on which the named etchant breaks the named bond, though a water may bind the centre too, and which leave the cluster's other bonds whole. So an attack by another of the molecules, on another bond or on a capping group may be faster. Most of that search ran on a quicker network that we taught to copy the potential, which then refined the lowest. All structures are closed shells, so no path by way of radicals, or of the solid's own electrons and holes, was searched.", "structures_and_vibrations": "B3LYP-D4 in PySCF, in a C-PCM continuum of water with SMD's radii (but at least 2 Å for metals), then converged the lowest candidates, followed each saddle downhill to both its ends by relaxations in short steps, and gave the vibrations, by differences of its forces. Its basis is def2-SVP on H to F, and def2-TZVP on heavier atoms without the main groups' f functions, with diffuse functions on N, chalcogens and halogens. Every structure, vibration and energy here is from DFT or beyond. ", "energies": "Final energies are single points by PySCF, in the def2-TZVPD basis with density fitting, in SMD's continuum of water at 25 °C, with SMD18's radii for Br and I and at least 2 Å for each metal. Elements past Kr have def2's scalar-relativistic core potentials, and there is no other relativity, no spin–orbit coupling and no counterpoise correction. The second continuum is C-PCM, with 1.2 times the van der Waals radii (1.32 Å for H, and at least 2.4 Å for metals) and no surface tensions. The values in a vacuum are on the same structures. There most ions with two or more negative charges don't bind their last electrons, which only the basis holds in. CCSD(T) is a composite estimate of its basis limit in a vacuum, with ωB97M-V's solvation energy added: Hartree–Fock in quadruple zeta, MP2's correlation extrapolated from triple and quadruple zeta (both by PySCF), and Psi4's DLPNO-CCSD(T) less its local MP2 in triple zeta, with its normal cut-offs, but for a tight one on pairs and looser ones on triples. The bases are jun-cc-pV(n+d)Z for H, B to F and Al to Cl, cc-pwCVnZ for the d block, and aug-cc-pwCVnZ less its highest diffuse shell for the heavier p block, with core potentials from Cu on. The d block's outer cores and the heavier p block's d shells are correlated, and other cores are frozen. On 14 small reactions of ours, the local approximation was 0.014 eV (0.6% of their mean size) from canonical CCSD(T) on average, and at most 0.04 eV (3%), and bound every complex a little too weakly.", "charges_and_bond_orders": "Charges, Wiberg's bond orders (both in intrinsic atomic orbitals) and frontier levels are ωB97M-V's in SMD. Atoms are numbered by their lines in that point's own structure, and angles are in degrees.", "free_energies": "A free energy adds to each method's energy the zero-point and thermal terms of a rigid rotor and harmonic oscillator, with Grimme's free-rotor entropy for soft modes, at 1 mol/L. Each state is the lowest arrangement that was found for it, with no symmetry number or entropy of conformers, so values are for one bond. Changes of conformer and of hydrogen bonds, the moves of protons away from an intermediate's centre or within the reactants' and products' complexes, and a metal's uptake of water are all taken to be fast.", "barriers_and_rates": "The barrier is the largest rise in free energy along the path, from the separate reactants, their complex, or any intermediate that is reached before that rise's top. B3LYP-D4, with estimated thermal terms, judges which minima off the path are so reached. But where such a minimum seemed deep enough to raise the barrier, and its way in lay within about 30 kJ/mol of that top, ωB97M-V at 25 °C settles it for all methods. Every method's barrier is along the path that is lowest by ωB97M-V, which needn't be its own lowest. Rates are Eyring's, with no tunnelling or recrossing. The continuum is that of pure water at 25 °C at every temperature, which is a rough stand-in for a hot or concentrated bath, and its own entropy is counted in the energy. Bringing molecules together costs a gas's entropy here, so a barrier from the separate reactants probably grows too fast with temperature, by roughly 15 kJ/mol in 100 K, and these rates give no reliable activation energy."}, "known_errors": "These calculations missed their check against measurements, in every method. On 31 measured rates of molecules in water, ωB97M-V's barriers are 13 kJ/mol (17%) off on average, which is over a hundredfold in rate. It orders 49 of 53 clearly different pairs of molecules' rates rightly, but its differences are about as far off as the measured ones are large. Against 19 etch rates of Si, Ge and their compounds, each taken as one site's barrier, it's 27 kJ/mol (30%) off, and orders only 16 of 21 clear pairs rightly, so it doesn't predict selectivities. Its 22 activation energies are 30 kJ/mol (51%) too low on average. No molecule tested an oxidation, fluoride's attack on Si, or any bond of Si or Ge but Si–O, and nothing tested HfO₂, ZrO₂, a low-k film or any III–V compound but AlN. For Si–O bonds, ωB97M-V's barriers are 13 kJ/mol (19%) too high on average for four methylsiloxanes with H₃O⁺ and OH⁻, but 30 (30%) too low against six etch rates of silica. In our own tests, three new searches in place of the one, with an earlier and less thorough way of following them up, moved 102 barriers by 4 kJ/mol (6%) on average, 13 of them by over 10, and by at most 26. Converging and vibrating the structures again in a triple-zeta basis on every atom moved 21 smaller cases' barriers by 1.2 kJ/mol (1.4%) on average, and by at most 4. The forces leave out the grid's response. Adding it, on a finer grid, moved 34 structures' free energies by 0.3 kJ/mol on average (0.4% of a typical barrier), and by at most 3.", "separate_reactants": {"about": "The zero of every level is the cluster alone at 1 mol/L, and the etchant together with its waters at 11.1 mol/L, which is pure water's 55.3 shared among such clusters, each in the continuum.", "cluster": {"centre": "Si2", "centre's_charge": 1.97, "centre's_neighbours": [{"atoms": "Si2–O5", "group": "O(Si), which leaves", "length_ang": 1.618, "bond_order": 0.72, "charge": -1.03, "hydrogen_bonds_accepted": 0}, {"atoms": "Si2–O1", "group": "OH", "length_ang": 1.633, "bond_order": 0.75, "charge": -0.91, "hydrogen_bonds_accepted": 0, "angle_from_the_leaving_atom": 112}, {"atoms": "Si2–O3", "group": "OH", "length_ang": 1.638, "bond_order": 0.75, "charge": -0.92, "hydrogen_bonds_accepted": 0, "angle_from_the_leaving_atom": 105}, {"atoms": "Si2–O4", "group": "OH", "length_ang": 1.633, "bond_order": 0.75, "charge": -0.91, "hydrogen_bonds_accepted": 0, "angle_from_the_leaving_atom": 112}], "highest_filled_eV": -11.136, "lowest_empty_eV": 0.59}, "etchant_with_its_waters": {"molecules": "5 H₂O", "highest_filled_eV": -11.423, "imaginary_modes_counted_as_real_per_cm": ["6i"]}}, "mechanism": "associative: the centre takes a new group, and the bond breaks afterwards", "lowest_path_found": [{"point": "the reactants' complex", "molecules": "Si₂H₆O₄ + 5 H₂O", "free_energy_at_25_C_kJ_per_mol": {"ωB97M-V": 12.2, "PBE0-D3(BJ)": 8.6, "r²SCAN-D4": 4.4, "LC-ωPBE-D3(BJ)": 17.0, "ωB97M-V in C-PCM": 12.9}, "energy_without_thermal_terms_by_ωB97M-V_kJ_per_mol": -56.2, "centre": "Si2", "centre's_charge": 1.93, "centre's_neighbours": [{"atoms": "Si2–O5", "group": "O(Si), which leaves", "length_ang": 1.622, "bond_order": 0.72, "charge": -1.02, "hydrogen_bonds_accepted": 0}, {"atoms": "Si2–O1", "group": "OH", "length_ang": 1.633, "bond_order": 0.76, "charge": -0.94, "hydrogen_bonds_accepted": 0, "angle_from_the_leaving_atom": 107}, {"atoms": "Si2–O3", "group": "OH", "length_ang": 1.633, "bond_order": 0.77, "charge": -0.94, "hydrogen_bonds_accepted": 0, "angle_from_the_leaving_atom": 106}, {"atoms": "Si2–O4", "group": "OH", "length_ang": 1.64, "bond_order": 0.74, "charge": -0.92, "hydrogen_bonds_accepted": 1, "angle_from_the_leaving_atom": 111}]}, {"point": "saddle 1", "what": "Between the two ends of its descents, Si2–O8 forms, H18 moves from O7 to O9 and H21 moves from O8 to O7.", "unstable_mode_per_cm": "521i", "that_mode_mostly_changes": ["O9–H18", "O7–H18"], "free_energy_at_25_C_kJ_per_mol": {"ωB97M-V": 85.3, "PBE0-D3(BJ)": 80.2, "r²SCAN-D4": 68.7, "LC-ωPBE-D3(BJ)": 83.2, "ωB97M-V in C-PCM": 99.0}, "energy_without_thermal_terms_by_ωB97M-V_kJ_per_mol": 18.4, "centre": "Si2", "centre's_charge": 1.86, "centre's_neighbours": [{"atoms": "Si2–O5", "group": "O(Si), which leaves", "length_ang": 1.747, "bond_order": 0.57, "charge": -1.04, "hydrogen_bonds_accepted": 0}, {"atoms": "Si2–O1", "group": "OH", "length_ang": 1.7, "bond_order": 0.65, "charge": -0.88, "hydrogen_bonds_accepted": 1, "angle_from_the_leaving_atom": 91}, {"atoms": "Si2–O3", "group": "OH", "length_ang": 1.681, "bond_order": 0.71, "charge": -0.92, "hydrogen_bonds_accepted": 0, "angle_from_the_leaving_atom": 93}, {"atoms": "Si2–O4", "group": "OH", "length_ang": 1.699, "bond_order": 0.65, "charge": -0.88, "hydrogen_bonds_accepted": 1, "angle_from_the_leaving_atom": 91}, {"atoms": "Si2–O8", "group": "OH", "length_ang": 1.814, "bond_order": 0.49, "charge": -0.83, "hydrogen_bonds_accepted": 2, "angle_from_the_leaving_atom": 177}], "other_changing_bonds": [{"atoms": "O7–H18", "length_ang": 1.168, "bond_order": 0.46}, {"atoms": "O7–H21", "length_ang": 1.04, "bond_order": 0.63}, {"atoms": "O8–H21", "length_ang": 1.506, "bond_order": 0.2}, {"atoms": "O9–H18", "length_ang": 1.259, "bond_order": 0.38}]}, {"point": "intermediate 1", "what": "an adduct", "molecules": "Si₂H₇O₅⁻ + H₃O⁺ + 3 H₂O", "free_energy_at_25_C_kJ_per_mol": {"ωB97M-V": 82.6, "PBE0-D3(BJ)": 76.5, "r²SCAN-D4": 66.9, "LC-ωPBE-D3(BJ)": 81.7, "ωB97M-V in C-PCM": 91.2}, "energy_without_thermal_terms_by_ωB97M-V_kJ_per_mol": 5.6, "centre": "Si2", "centre's_charge": 1.86, "centre's_neighbours": [{"atoms": "Si2–O5", "group": "O(Si), which leaves", "length_ang": 1.765, "bond_order": 0.55, "charge": -1.04, "hydrogen_bonds_accepted": 0}, {"atoms": "Si2–O1", "group": "OH", "length_ang": 1.704, "bond_order": 0.64, "charge": -0.87, "hydrogen_bonds_accepted": 1, "angle_from_the_leaving_atom": 89}, {"atoms": "Si2–O3", "group": "OH", "length_ang": 1.704, "bond_order": 0.64, "charge": -0.88, "hydrogen_bonds_accepted": 1, "angle_from_the_leaving_atom": 90}, {"atoms": "Si2–O4", "group": "OH", "length_ang": 1.768, "bond_order": 0.55, "charge": -0.9, "hydrogen_bonds_accepted": 1, "angle_from_the_leaving_atom": 177}, {"atoms": "Si2–O8", "group": "OH", "length_ang": 1.688, "bond_order": 0.69, "charge": -0.93, "hydrogen_bonds_accepted": 0, "angle_from_the_leaving_atom": 92}]}, {"point": "saddle 2", "what": "Between the two ends of its descents, H27 moves from O10 to O5.", "unstable_mode_per_cm": "546i", "that_mode_mostly_changes": ["O10–H27", "O5–H27"], "free_energy_at_25_C_kJ_per_mol": {"ωB97M-V": 79.6, "PBE0-D3(BJ)": 76.4, "r²SCAN-D4": 68.1, "LC-ωPBE-D3(BJ)": 78.6, "ωB97M-V in C-PCM": 84.3}, "energy_without_thermal_terms_by_ωB97M-V_kJ_per_mol": 12.4, "note": "By ωB97M-V, with the thermal terms, it lies under a neighbouring minimum, and so is no barrier from that side.", "centre": "Si2", "centre's_charge": 1.87, "centre's_neighbours": [{"atoms": "Si2–O5", "group": "OH(Si), which leaves", "length_ang": 1.866, "bond_order": 0.42, "charge": -0.9, "hydrogen_bonds_accepted": 0}, {"atoms": "Si2–O1", "group": "OH", "length_ang": 1.677, "bond_order": 0.69, "charge": -0.9, "hydrogen_bonds_accepted": 0, "angle_from_the_leaving_atom": 84}, {"atoms": "Si2–O3", "group": "OH", "length_ang": 1.687, "bond_order": 0.67, "charge": -0.88, "hydrogen_bonds_accepted": 1, "angle_from_the_leaving_atom": 86}, {"atoms": "Si2–O4", "group": "OH", "length_ang": 1.738, "bond_order": 0.62, "charge": -0.95, "hydrogen_bonds_accepted": 0, "angle_from_the_leaving_atom": 178}, {"atoms": "Si2–O11", "group": "OH", "length_ang": 1.687, "bond_order": 0.66, "charge": -0.89, "hydrogen_bonds_accepted": 1, "angle_from_the_leaving_atom": 87}], "other_changing_bonds": [{"atoms": "O5–H27", "length_ang": 1.189, "bond_order": 0.43}, {"atoms": "O10–H27", "length_ang": 1.228, "bond_order": 0.4}]}, {"point": "intermediate 2", "what": "an adduct", "molecules": "Si₂H₈O₅ + 4 H₂O", "free_energy_at_25_C_kJ_per_mol": {"ωB97M-V": 74.8, "PBE0-D3(BJ)": 76.7, "r²SCAN-D4": 69.5, "LC-ωPBE-D3(BJ)": 77.1, "ωB97M-V in C-PCM": 77.8}, "energy_without_thermal_terms_by_ωB97M-V_kJ_per_mol": 5.0, "centre": "Si2", "centre's_charge": 1.88, "centre's_neighbours": [{"atoms": "Si2–O5", "group": "OH(Si), which leaves", "length_ang": 2.006, "bond_order": 0.32, "charge": -0.85, "hydrogen_bonds_accepted": 0}, {"atoms": "Si2–O1", "group": "OH", "length_ang": 1.664, "bond_order": 0.71, "charge": -0.9, "hydrogen_bonds_accepted": 0, "angle_from_the_leaving_atom": 82}, {"atoms": "Si2–O3", "group": "OH", "length_ang": 1.662, "bond_order": 0.71, "charge": -0.92, "hydrogen_bonds_accepted": 0, "angle_from_the_leaving_atom": 84}, {"atoms": "Si2–O4", "group": "OH", "length_ang": 1.718, "bond_order": 0.62, "charge": -0.9, "hydrogen_bonds_accepted": 1, "angle_from_the_leaving_atom": 178}, {"atoms": "Si2–O11", "group": "OH", "length_ang": 1.673, "bond_order": 0.69, "charge": -0.89, "hydrogen_bonds_accepted": 1, "angle_from_the_leaving_atom": 86}]}, {"point": "saddle 3", "what": "Between the two ends of its descents, Si2–O5 breaks.", "unstable_mode_per_cm": "127i", "that_mode_mostly_changes": ["Si2–O5"], "free_energy_at_25_C_kJ_per_mol": {"ωB97M-V": 71.0, "PBE0-D3(BJ)": 74.4, "r²SCAN-D4": 67.5, "LC-ωPBE-D3(BJ)": 75.3, "ωB97M-V in C-PCM": 73.1}, "energy_without_thermal_terms_by_ωB97M-V_kJ_per_mol": 5.7, "note": "By ωB97M-V, with the thermal terms, it lies under a neighbouring minimum, and so is no barrier from that side.", "centre": "Si2", "centre's_charge": 1.9, "centre's_neighbours": [{"atoms": "Si2–O5", "group": "OH(Si), which leaves", "length_ang": 2.2, "bond_order": 0.23, "charge": -0.87, "hydrogen_bonds_accepted": 0}, {"atoms": "Si2–O1", "group": "OH", "length_ang": 1.653, "bond_order": 0.72, "charge": -0.9, "hydrogen_bonds_accepted": 0, "angle_from_the_leaving_atom": 79}, {"atoms": "Si2–O3", "group": "OH", "length_ang": 1.652, "bond_order": 0.73, "charge": -0.91, "hydrogen_bonds_accepted": 0, "angle_from_the_leaving_atom": 81}, {"atoms": "Si2–O4", "group": "OH", "length_ang": 1.694, "bond_order": 0.65, "charge": -0.9, "hydrogen_bonds_accepted": 1, "angle_from_the_leaving_atom": 178}, {"atoms": "Si2–O11", "group": "OH", "length_ang": 1.66, "bond_order": 0.71, "charge": -0.89, "hydrogen_bonds_accepted": 1, "angle_from_the_leaving_atom": 83}]}, {"point": "the products' complex", "molecules": "SiH₄O₄ + SiH₄O + 4 H₂O", "free_energy_at_25_C_kJ_per_mol": {"ωB97M-V": 27.1, "PBE0-D3(BJ)": 21.2, "r²SCAN-D4": 18.7, "LC-ωPBE-D3(BJ)": 29.9, "ωB97M-V in C-PCM": 31.7}, "energy_without_thermal_terms_by_ωB97M-V_kJ_per_mol": -38.3, "centre": "Si2", "centre's_charge": 1.94, "centre's_neighbours": [{"atoms": "Si2–O5", "group": "OH(Si), which leaves", "length_ang": 3.792, "bond_order": 0, "charge": -0.9, "hydrogen_bonds_accepted": 1}, {"atoms": "Si2–O1", "group": "OH", "length_ang": 1.636, "bond_order": 0.75, "charge": -0.92, "hydrogen_bonds_accepted": 0}, {"atoms": "Si2–O3", "group": "OH", "length_ang": 1.636, "bond_order": 0.76, "charge": -0.94, "hydrogen_bonds_accepted": 0}, {"atoms": "Si2–O4", "group": "OH", "length_ang": 1.631, "bond_order": 0.76, "charge": -0.94, "hydrogen_bonds_accepted": 0}, {"atoms": "Si2–O11", "group": "OH", "length_ang": 1.643, "bond_order": 0.72, "charge": -0.91, "hydrogen_bonds_accepted": 1}]}], "barrier": {"at_25_C_kJ_per_mol": {"ωB97M-V": 85.3, "PBE0-D3(BJ)": 80.2, "r²SCAN-D4": 69.5, "LC-ωPBE-D3(BJ)": 83.2, "ωB97M-V in C-PCM": 99.0}, "range_over_the_methods_kJ_per_mol": 29.5, "that_range_as_percent_of_ωB97M-V's_barrier": 35, "by_ωB97M-V_it_runs": "from the separate reactants to saddle 1", "its_parts_by_ωB97M-V_kJ_per_mol": {"energy_in_a_vacuum": 22.1, "the_continuum": -3.7, "zero_point_energy": 9.0, "thermal_enthalpy": -7.3, "minus_T_times_entropy": 65.2}, "the_same_rise_by_the_structures'_B3LYP-D4_kJ_per_mol": 92.4}, "rates": [{"celsius": 25, "barrier_by_ωB97M-V_kJ_per_mol": 85.3, "log10_of_the_rate_per_second_in_pure_water": {"ωB97M-V": -2.1, "PBE0-D3(BJ)": -1.2, "r²SCAN-D4": 0.6, "LC-ωPBE-D3(BJ)": -1.8, "ωB97M-V in C-PCM": -4.6}}, {"celsius": 80, "barrier_by_ωB97M-V_kJ_per_mol": 97.5, "log10_of_the_rate_per_second_in_pure_water": {"ωB97M-V": -1.6, "PBE0-D3(BJ)": -0.8, "r²SCAN-D4": 0.9, "LC-ωPBE-D3(BJ)": -1.3, "ωB97M-V in C-PCM": -3.6}}, {"celsius": 160, "barrier_by_ωB97M-V_kJ_per_mol": 115.4, "log10_of_the_rate_per_second_in_pure_water": {"ωB97M-V": -1.0, "PBE0-D3(BJ)": -0.3, "r²SCAN-D4": 1.0, "LC-ωPBE-D3(BJ)": -0.7, "ωB97M-V in C-PCM": -2.6}}], "net_reaction": {"about": "That bond's reaction with the neutral reagent, between separate molecules in the continuum with no explicit water, each at 1 mol/L but for water, which is pure. Against eight measured equilibria, ωB97M-V's net reactions are 28 kJ/mol (109%) too favourable for the four in which HF replaces a borate's OH, and 6 (47%) off on average for the rest.", "smiles": "O + O[Si](O)(O)O[SiH3] >> O[SiH3] + O[Si](O)(O)O", "free_energy_at_25_C_kJ_per_mol": {"ωB97M-V": 4.7, "PBE0-D3(BJ)": 5.0, "r²SCAN-D4": 3.9, "LC-ωPBE-D3(BJ)": 6.6, "CCSD(T)": 7.1, "ωB97M-V in C-PCM": 5.4}, "energy_without_thermal_terms_by_ωB97M-V_kJ_per_mol": 17.2}, "other_saddles_or_held_points": {"about": "These are the structures' own B3LYP-D4 energies, with no thermal terms, above the reactants' complex. None is on the paths above.", "list": [{"between": ["the reactants' complex", "an adduct"], "is_a_saddle": true, "energy_kJ_per_mol": 61.0, "changing_bonds_ang": ["Si–O 2.29"]}, {"between": ["intermediate 1", "a side reaction's product"], "is_a_saddle": true, "energy_kJ_per_mol": 78.1, "changing_bonds_ang": ["Si–O 1.86", "O–H 1.29", "O–H 1.14"]}, {"between": ["the products' complex", "intermediate 1"], "is_a_saddle": true, "energy_kJ_per_mol": 89.1, "changing_bonds_ang": ["Si–O 1.90", "O–H 1.21", "O–H 1.21"]}, {"between": ["the products' complex", "an adduct"], "is_a_saddle": true, "energy_kJ_per_mol": 112.6, "changing_bonds_ang": ["O–H 1.59", "Si–O 1.84", "O–H 1.59", "O–H 1.17", "O–H 1.26"]}]}, "starts_in_the_search": 10556, "series": ["Si–OSiH₃, with OH or F on the centre, in which what changes is the number of F groups on the centre", "Si–OSiH₃, with OH or OSiH₃ on the centre, in which what changes is the number of OSiH₃ groups on the centre", "Si(OH)₂–OSiH₃, with OH or O⁻ on the centre, in which what changes is the number of O⁻ groups on the centre", "Si(OH)₃ bound to another Si through O, in which what changes is the group that leaves", "Si–OSiH₃, with OH or CH₃ on the centre, in which what changes is the number of CH₃ groups on the centre", "Si–OSiH₃, with OH or H on the centre, in which what changes is the number of H groups on the centre", "Si–OSiH₃, with OH or NH₂ on the centre, in which what changes is the number of NH₂ groups on the centre", "Si(OH)₃ bound to SiH₃ through a bridge, in which what changes is the bridge", "Si(OH)₃–OSiH₃ with each etchant"], "structures_ang": {"the separate cluster": ["O -1.291 1.929 0.038", "Si -0.788 0.436 0.470", "O 0.247 0.451 1.739", "O -2.203 -0.311 0.795", "O 0.019 -0.307 -0.720", "Si 1.414 -0.958 -1.309", "H -0.630 2.605 -0.171", "H -0.037 0.858 2.571", "H -2.192 -1.245 1.052", "H 2.207 0.100 -1.977", "H 2.203 -1.549 -0.201", "H 1.050 -2.008 -2.287"], "the reactants' complex": ["O -1.057 -1.681 1.160", "Si -1.400 -0.512 0.071", "O -1.403 0.986 0.721", "O -0.313 -0.622 -1.152", "O -2.910 -0.786 -0.456", "Si -3.917 -1.416 -1.593", "O 1.321 -1.079 2.367", "O 2.582 1.472 -0.381", "O 2.309 -1.233 -0.267", "O 0.600 1.623 -2.284", "O 1.003 1.600 1.835", "H -0.214 -1.572 1.665", "H -0.563 1.292 1.146", "H 2.128 -1.325 0.693", "H -3.272 -1.371 -2.928", "H -5.159 -0.611 -1.608", "H -4.239 -2.822 -1.248", "H 1.277 -0.093 2.391", "H 1.583 -1.366 3.255", "H 3.490 1.801 -0.461", "H 1.353 1.722 -1.653", "H 1.412 -1.169 -0.659", "H 2.641 0.480 -0.365", "H -0.057 0.219 -1.625", "H 0.032 2.392 -2.123", "H 1.127 2.369 2.412", "H 1.645 1.703 1.088"], "saddle 1": ["O 0.559 0.866 -0.929", "Si -0.260 0.924 0.559", "O -1.105 2.283 1.073", "O -0.320 -0.511 1.468", "O 1.198 1.419 1.384", "Si 2.079 0.897 2.648", "O -1.771 -1.750 -1.656", "O -1.739 0.441 -0.376", "O 0.632 -1.660 -1.895", "O -2.048 1.764 -2.790", "O 1.351 -2.532 0.534", "H 1.483 1.137 -0.820", "H -0.579 2.835 1.669", "H -1.125 -1.028 1.324", "H 2.704 -0.430 2.395", "H 3.174 1.874 2.891", "H 1.277 0.791 3.897", "H -0.618 -1.796 -1.838", "H -2.223 -1.623 -2.507", "H -2.563 0.627 0.097", "H -1.855 -0.859 -1.126", "H 0.989 -2.098 -1.069", "H 0.706 -0.690 -1.678", "H -1.155 1.988 -3.092", "H -1.906 1.316 -1.923", "H 2.274 -2.375 0.785", "H 0.841 -1.812 0.975"], "intermediate 1": ["O -1.079 -0.530 0.667", "Si 0.544 -0.763 1.131", "O 1.789 0.182 0.453", "O 0.709 -1.936 -0.181", "O 0.329 0.450 2.395", "Si -0.938 1.085 3.192", "O -0.301 0.663 -2.853", "O 0.978 -1.948 2.253", "O 2.131 0.822 -2.114", "O -1.533 1.681 -0.836", "O -0.447 -1.853 -2.538", "H -1.391 -1.174 0.015", "H 1.956 0.974 0.985", "H 1.556 -2.402 -0.193", "H -1.867 0.042 3.712", "H -0.424 1.854 4.357", "H -1.735 2.022 2.355", "H -0.443 -0.361 -2.768", "H -0.841 1.098 -2.097", "H 1.028 -1.597 3.153", "H 2.516 1.711 -2.129", "H 0.693 0.801 -2.605", "H 2.045 0.580 -1.148", "H -2.487 1.822 -0.944", "H -1.443 0.931 -0.192", "H -0.007 -1.937 -1.636", "H -1.340 -2.217 -2.434"], "saddle 2": ["O -1.133 -2.174 1.295", "Si -1.432 -0.740 0.478", "O -0.941 -0.599 -1.130", "O -3.098 -1.083 0.118", "O 0.333 -0.329 0.919", "Si 1.407 -1.297 1.756", "O 1.422 -1.256 -2.277", "O 2.447 1.254 -2.121", "O -1.073 3.069 0.178", "O 1.253 1.780 0.181", "O -1.868 0.674 1.289", "H -1.898 -2.756 1.405", "H -1.670 -0.685 -1.761", "H -3.266 -1.919 -0.339", "H 2.661 -0.503 1.802", "H 0.961 -1.556 3.142", "H 1.681 -2.565 1.045", "H 0.567 -1.077 -1.810", "H 1.891 -1.897 -1.721", "H 2.127 0.322 -2.248", "H 2.123 1.743 -2.893", "H -1.144 3.785 0.828", "H -1.436 2.269 0.629", "H 0.474 2.397 0.093", "H 1.671 1.661 -0.724", "H -2.832 0.776 1.329", "H 0.775 0.706 0.538"], "intermediate 2": ["O -1.901 1.549 1.305", "Si -0.629 0.977 0.399", "O -0.907 0.293 -1.090", "O -0.064 2.468 -0.240", "O -1.313 -0.781 1.084", "Si -2.690 -1.048 2.011", "O 2.851 0.253 -0.674", "O -0.129 -2.801 0.086", "O 1.824 -2.080 -1.618", "O 1.874 2.386 -2.182", "O 0.791 0.616 1.205", "H -2.069 2.499 1.233", "H -0.632 0.852 -1.832", "H 0.288 3.095 0.409", "H -3.900 -0.566 1.315", "H -2.545 -0.416 3.337", "H -2.761 -2.521 2.166", "H 1.446 -1.900 -2.492", "H 2.613 0.974 -1.302", "H 0.302 -3.334 0.772", "H -0.832 -1.602 0.684", "H 0.600 -2.530 -0.541", "H 2.217 -1.216 -1.324", "H 1.453 2.145 -3.021", "H 1.129 2.468 -1.535", "H 0.765 -0.164 1.779", "H 2.219 0.385 0.067"], "saddle 3": ["O -1.866 1.575 1.327", "Si -0.586 1.088 0.402", "O -0.903 0.321 -1.026", "O -0.041 2.550 -0.257", "O -1.286 -0.842 1.192", "Si -2.705 -1.098 2.034", "O 2.862 0.259 -0.667", "O -0.139 -2.861 0.038", "O 1.829 -2.066 -1.638", "O 1.896 2.363 -2.228", "O 0.797 0.677 1.224", "H -2.111 2.508 1.241", "H -0.647 0.828 -1.812", "H 0.314 3.200 0.368", "H -3.878 -0.614 1.272", "H -2.636 -0.435 3.353", "H -2.824 -2.566 2.223", "H 1.454 -1.868 -2.509", "H 2.620 0.975 -1.300", "H 0.281 -3.459 0.675", "H -0.839 -1.639 0.750", "H 0.592 -2.566 -0.570", "H 2.221 -1.208 -1.325", "H 1.469 2.085 -3.053", "H 1.157 2.493 -1.589", "H 0.725 -0.101 1.796", "H 2.243 0.402 0.081"], "the products' complex": ["O -2.587 1.605 2.574", "Si -1.388 0.774 1.835", "O -1.797 -0.809 1.799", "O -0.075 1.093 2.748", "O 1.418 1.476 -0.617", "Si 1.694 1.248 -2.235", "O 2.053 -0.124 1.499", "O -0.472 -2.178 -1.727", "O 0.373 -2.201 0.888", "O -2.104 -0.005 -1.734", "O -1.094 1.306 0.308", "H -3.478 1.579 2.194", "H -1.091 -1.423 1.476", "H 0.774 0.697 2.436", "H 1.660 -0.194 -2.591", "H 0.676 1.966 -3.042", "H 3.045 1.784 -2.515", "H 0.610 -3.048 1.295", "H 2.971 -0.165 1.807", "H -0.105 -2.211 -0.811", "H 0.478 1.458 -0.287", "H 0.295 -2.017 -2.297", "H 1.101 -1.573 1.117", "H -1.509 -0.799 -1.793", "H -1.964 0.483 -2.560", "H -1.533 0.831 -0.464", "H 2.050 0.450 0.695"]}, "run_times": ["search by a learned potential (OrbMol-v2) plus a model of solvation (27 atoms): 716 s on 32 vCPUs (AMD EPYC).", "convergence of saddles, with the descents to their ends, by B3LYP-D4 in C-PCM water, in PySCF, 7 runs (27 atoms): 491 to 1,137 s each on 8 vCPUs (AMD EPYC, Intel Xeon).", "relaxation of the lowest candidates by B3LYP-D4 in C-PCM water, in PySCF, 4 runs (27 atoms): 330 to 457 s each on 8 vCPUs (AMD EPYC, Intel Xeon).", "vibrations by B3LYP-D4 in C-PCM water, in PySCF, 7 runs (27 atoms): 612 to 993 s each on 16 vCPUs (AMD EPYC, Intel Xeon).", "def2-TZVPD single points in PySCF, in four functionals in SMD water, and in ωB97M-V also in C-PCM and a vacuum, 13 runs (3 to 27 atoms): 18 to 1,181 s each on 4 vCPUs (AMD EPYC, Intel Xeon).", "search by a learned potential (OrbMol-v2) plus a model of solvation, 2 runs (12 to 15 atoms): 74 to 538 s each on 16 vCPUs (AMD EPYC).", "relaxation of the lowest candidates by B3LYP-D4 in C-PCM water, in PySCF, 5 runs (3 to 15 atoms): 17 to 195 s each on 4 vCPUs (AMD EPYC).", "vibrations by B3LYP-D4 in C-PCM water, in PySCF, 5 runs (3 to 15 atoms): 7 to 242 s each on 4 vCPUs (AMD EPYC).", "search by a learned potential (OrbMol-v2) plus a model of solvation, 3 runs (3 to 9 atoms): 10 to 208 s each on 4 vCPUs (AMD EPYC)."]}